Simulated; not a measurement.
{"material": "AlN with In on 16.7% of the cation sites, with the dopants in quasi-random arrangement 4, stress-free", "series": ["AlN with 8 In on cation sites, in a cell of 48 formula units, stress-free: the dopants' arrangement changes", "AlN with 8 X on cation sites, in a cell of 48 formula units, with the dopants in quasi-random arrangement 4, stress-free: the element X changes", "AlN with n In on cation sites, in a cell of 48 formula units, with the dopants in quasi-random arrangement 4, stress-free: the number n changes"], "method": "Plane-wave PAW DFT in our DFT code, with static nuclei, in a neutral periodic cell of 48 formula units, Al40In8N48. Structures were searched with the learned potential PET-MAD, which also proposed the steps, and relaxed on r²SCAN+rVV10's forces at the k-point (¼, ¼, ¼). Values in r²SCAN, PBEsol and LDA are each relaxed again in that functional, on its own lattice, and HSE06's are single points on the r²SCAN+rVV10 structures. Energies, gaps and charges are taken on four k-points that include Γ, after a search for lower electronic states, which also tries spin in the main method, and in the others if the gap is narrow. A gap is between the last filled and the first empty level there, a defect's included. The smooth cutoff is centred at 570 eV, or 510 eV in HSE06. The cell's size and c/a are free, and it keeps its hexagonal or cubic shape. The cations are in one fixed quasi-random arrangement. Coordinations are Hoppe's effective ones, with their weighted bond lengths. The layered structure is the wurtzite's own cell, relaxed with each column's mean buckling held at zero, so it needn't be a minimum. Rock salt and zinc blende have a quasi-random arrangement of their own. Two cells' levels are lined up by the mean electrostatic potential at their N atoms. There is no vibrational, surface or interface energy.", "known_errors": ["The checks against measurements give mean differences, for r²SCAN+rVV10 unless another method is named. Our marks were set beforehand. A value's is in brackets, and changes between compositions or stresses have to be within 50% of their size, with 80% going the right way.", "The lattice constant a, against AlScN and GaScN films: 0.8% off on 13 values (mark 1%); the changes are 31% off; 9 of 9 go the right way. This met our marks.", "The ratio c/a, against AlScN, AlBN, GaScN and ZnMgO films: 0.9% off on 20 values (mark 1.5%); the changes are 33% off; 12 of 12 go the right way. This met our marks.", "The HSE06 gap, against AlScN, AlBN, AlYN and ZnMgO films: 12% off on 13 values (mark 10%); the changes are 39% off; 7 of 8 go the right way. This missed our marks.", "The dopant's share past which rock salt is lower than wurtzite, against where it first appears in films: 33% off on 4 values (mark 25%). This missed our marks. It's 49% against 35 to 40% in AlScN, 37% against 58% in ZnMgO, and 19% against 30% in AlCrN.", "Other dopants weren't checked, nor the effects of vacancies or strain.", "VASP's r²SCAN+rVV10 differs by 1% on 7 energies (of 339 meV per formula unit on average).", "In undoped crystals, on 33 energies (of 350 meV per formula unit on average), the differences from the RPA are 3% for r²SCAN+rVV10, 5% for r²SCAN, 9% for PBEsol, 6% for LDA and 4% for HSE06.", "A doped cell's stress-free phases are searched twice, the second time harder. So a lower form may remain.", "Another quasi-random arrangement of the dopants changed 36 energies between phases by 5% on average, and 27 meV per formula unit at most."], "energy_over_the_wurtzite_phase_meV_per_formula_unit": {"layered hexagonal (held flat)": {"r²SCAN+rVV10": 296.7, "r²SCAN": 306.3, "PBEsol": 265.3, "LDA": 268.5, "HSE06": 297.5, "methods_agree_on_the_sign": "yes"}, "rock salt": {"r²SCAN+rVV10": 463.2, "r²SCAN": 507.4, "PBEsol": 383.4, "LDA": 379.5, "HSE06": 472.0, "methods_agree_on_the_sign": "yes"}, "zinc blende": {"r²SCAN+rVV10": 31.6, "r²SCAN": 32.1, "PBEsol": 28.0, "LDA": 27.5, "HSE06": 36.0, "methods_agree_on_the_sign": "yes"}}, "lowest_of_these": {"r²SCAN+rVV10": "wurtzite", "r²SCAN": "wurtzite", "PBEsol": "wurtzite", "LDA": "wurtzite", "HSE06": "wurtzite"}, "changes": {"from": "AlN with In on 16.7% of the cation sites, stress-free", "the wurtzite phase's own energy, in meV per formula unit": {"r²SCAN+rVV10": 6.7, "r²SCAN": 6.7, "PBEsol": 5.9, "LDA": 6.1, "HSE06": 6.6, "methods_agree_on_the_sign": "yes"}, "the layered hexagonal (held flat) phase's energy over the wurtzite phase's, in meV per formula unit": {"r²SCAN+rVV10": -15.6, "r²SCAN": -15.5, "PBEsol": -14.0, "LDA": -14.6, "HSE06": -15.1, "methods_agree_on_the_sign": "yes"}, "the rock salt phase's energy over the wurtzite phase's, in meV per formula unit": {"r²SCAN+rVV10": -6.2, "r²SCAN": -6.2, "PBEsol": -5.5, "LDA": -5.7, "HSE06": -6.1, "methods_agree_on_the_sign": "yes"}, "the zinc blende phase's energy over the wurtzite phase's, in meV per formula unit": {"r²SCAN+rVV10": -1.9, "r²SCAN": -1.9, "PBEsol": -1.6, "LDA": -1.7, "HSE06": -1.8, "methods_agree_on_the_sign": "too close to tell"}, "the wurtzite phase's gap, in eV": {"r²SCAN+rVV10": -0.06, "r²SCAN": -0.06, "PBEsol": -0.05, "LDA": -0.06, "HSE06": -0.06, "methods_agree_on_the_sign": "yes"}, "the wurtzite phase's last filled and first empty levels, in eV": {"HSE06": [0.05, -0.01]}}, "phases": {"wurtzite": {"search": "PET-MAD relaxed 51 starts, of which 51 kept this phase, and r²SCAN+rVV10 refined 2.", "r²SCAN+rVV10": {"a_A": 3.173, "c_A": 5.101, "c_over_a": 1.608, "mean_u": 0.3807, "least_and_most_buckling_of_a_column_A": [0.51, 0.68], "volume_per_cation_site_A3": 22.24, "by_element": {"Al": {"coordination": 4.0, "bond_A": 1.901, "bader_charge_e": 2.5}, "In": {"coordination": 4.0, "bond_A": 2.111, "bader_charge_e": 1.55}, "N": {"coordination": 3.8, "bond_A": 1.918, "bader_charge_e": -2.34}}}, "r²SCAN": {"a_A": 3.178, "c_A": 5.109}, "PBEsol": {"a_A": 3.18, "c_A": 5.112}, "LDA": {"a_A": 3.154, "c_A": 5.073}, "gap_eV": {"r²SCAN+rVV10": 3.36, "r²SCAN": 3.36, "PBEsol": 2.79, "LDA": 2.99, "HSE06": 4.14}}, "layered hexagonal (held flat)": {"r²SCAN+rVV10": {"a_A": 3.357, "c_A": 4.323, "c_over_a": 1.288, "mean_u": 0.5, "least_and_most_buckling_of_a_column_A": [0.0, 0.0], "volume_per_cation_site_A3": 21.09, "by_element": {"Al": {"coordination": 4.4, "bond_A": 1.951, "bader_charge_e": 2.52}, "In": {"coordination": 4.7, "bond_A": 2.148, "bader_charge_e": 1.65}, "N": {"coordination": 4.3, "bond_A": 1.972, "bader_charge_e": -2.37}}}, "r²SCAN": {"a_A": 3.36, "c_A": 4.335}, "PBEsol": {"a_A": 3.366, "c_A": 4.33}, "LDA": {"a_A": 3.341, "c_A": 4.289}, "gap_eV": {"r²SCAN+rVV10": 2.71, "r²SCAN": 2.71, "PBEsol": 2.18, "LDA": 2.39, "HSE06": 3.47}, "last_filled_and_first_empty_levels'_shifts_from_the_wurtzite_phase_eV": {"HSE06": [0.92, 0.26]}}, "rock salt": {"search": "PET-MAD relaxed 51 starts, of which 51 kept this phase, and r²SCAN+rVV10 refined 2.", "r²SCAN+rVV10": {"a_A": 4.162, "volume_per_cation_site_A3": 18.03, "by_element": {"Al": {"coordination": 5.8, "bond_A": 2.049, "bader_charge_e": 2.53}, "In": {"coordination": 5.9, "bond_A": 2.189, "bader_charge_e": 1.74}, "N": {"coordination": 5.7, "bond_A": 2.066, "bader_charge_e": -2.4}}}, "r²SCAN": {"a_A": 4.168}, "PBEsol": {"a_A": 4.171}, "LDA": {"a_A": 4.137}, "gap_eV": {"r²SCAN+rVV10": 4.24, "r²SCAN": 4.22, "PBEsol": 3.39, "LDA": 3.48, "HSE06": 4.9}, "last_filled_and_first_empty_levels'_shifts_from_the_wurtzite_phase_eV": {"HSE06": [0.54, 1.3]}}, "zinc blende": {"search": "PET-MAD relaxed 51 starts, of which 51 kept this phase, and r²SCAN+rVV10 refined 2.", "r²SCAN+rVV10": {"a_A": 4.465, "volume_per_cation_site_A3": 22.25, "by_element": {"Al": {"coordination": 4.0, "bond_A": 1.901, "bader_charge_e": 2.49}, "In": {"coordination": 4.0, "bond_A": 2.114, "bader_charge_e": 1.52}, "N": {"coordination": 3.8, "bond_A": 1.918, "bader_charge_e": -2.33}}}, "r²SCAN": {"a_A": 4.471}, "PBEsol": {"a_A": 4.474}, "LDA": {"a_A": 4.438}, "gap_eV": {"r²SCAN+rVV10": 3.2, "r²SCAN": 3.2, "PBEsol": 2.64, "LDA": 2.85, "HSE06": 3.96}, "last_filled_and_first_empty_levels'_shifts_from_the_wurtzite_phase_eV": {"HSE06": [-0.06, -0.23]}}}, "r²SCAN+rVV10_structure_of_the_wurtzite_phase": {"cell_A": [[9.519, 0.0, 0.0], [0.0, 10.991, 0.0], [0.0, 0.0, 10.202]], "fractional_positions": {"Al": "0.9965 0.9985 0.9989; 0.1582 0.2511 0.0009; 0.0013 0.1651 0.2452; 0.1626 0.4198 0.2513; 0.9984 0.9965 0.4983; 0.9989 0.1648 0.7538; 0.1622 0.4174 0.7510; 0.9952 0.5005 0.9992; 0.1609 0.7508 0.9983; 0.0049 0.6672 0.2491; 0.1610 0.9168 0.2541; 0.9983 0.5049 0.4997; 0.1651 0.7506 0.4990; 0.0013 0.6659 0.7488; 0.1609 0.9145 0.7458; 0.3261 0.1700 0.2572; 0.4964 0.4178 0.2596; 0.3300 0.9964 0.5064; 0.4989 0.2541 0.5068; 0.3302 0.1682 0.7488; 0.5014 0.4204 0.7426; 0.5020 0.7475 0.9907; 0.3273 0.6662 0.2546; 0.3309 0.5046 0.5007; 0.4978 0.7440 0.5101; 0.3298 0.6694 0.7462; 0.5013 0.9142 0.7517; 0.6777 0.9950 0.9920; 0.8413 0.2518 0.9953; 0.8392 0.4164 0.2484; 0.8347 0.2551 0.5045; 0.6707 0.1679 0.7514; 0.8352 0.4176 0.7496; 0.6735 0.4998 0.9961; 0.8392 0.7489 0.9945; 0.8448 0.9129 0.2445; 0.6691 0.4986 0.5039; 0.8374 0.7468 0.5037; 0.6696 0.6651 0.7499; 0.8372 0.9149 0.7535", "In": "0.1613 0.2501 0.4982; 0.3274 0.9965 0.9953; 0.5025 0.2535 0.9972; 0.3306 0.5056 0.0008; 0.4964 0.9132 0.2498; 0.6725 0.1715 0.2493; 0.6714 0.9986 0.5045; 0.6704 0.6627 0.2486", "N": "0.0028 0.0008 0.1866; 0.1644 0.2537 0.1939; 0.9793 0.1569 0.4314; 0.1638 0.4332 0.4364; 0.9976 0.0010 0.6864; 0.1627 0.2507 0.7041; 0.9998 0.1626 0.9405; 0.1485 0.4116 0.9368; 0.0001 0.5038 0.1882; 0.1672 0.7518 0.1902; 0.0002 0.6674 0.4383; 0.1648 0.9168 0.4428; 0.9990 0.5012 0.6875; 0.1641 0.7498 0.6852; 0.0013 0.6628 0.9366; 0.1448 0.9077 0.9302; 0.3137 0.0099 0.2020; 0.4810 0.2578 0.2037; 0.3482 0.1581 0.4428; 0.4986 0.4205 0.4481; 0.3313 0.9988 0.6959; 0.4996 0.2504 0.6949; 0.3158 0.1767 0.9300; 0.5153 0.4308 0.9238; 0.3307 0.5006 0.2096; 0.4825 0.7359 0.1737; 0.3327 0.6690 0.4431; 0.4857 0.9048 0.4573; 0.3296 0.5010 0.6905; 0.5010 0.7471 0.6955; 0.3286 0.6863 0.9295; 0.5163 0.9104 0.9369; 0.6847 0.9904 0.1788; 0.8542 0.2593 0.1797; 0.6669 0.1847 0.4563; 0.8357 0.4190 0.4387; 0.6694 0.9992 0.7113; 0.8369 0.2516 0.6921; 0.6858 0.1598 0.9377; 0.8350 0.4167 0.9365; 0.6665 0.4786 0.1840; 0.8523 0.7534 0.1799; 0.6673 0.6659 0.4586; 0.8481 0.9040 0.4311; 0.6707 0.4996 0.6890; 0.8356 0.7503 0.6916; 0.6725 0.6659 0.9400; 0.8391 0.9121 0.9379"}}, "run_times": ["one phase's search with PET-MAD, and its r²SCAN+rVV10 relaxations in our DFT code, 6 runs (96 atoms): 92 to 307 s each on 8 vCPUs (AMD EPYC, Intel Xeon).", "one route's r²SCAN+rVV10 relaxations and elastic bands in our DFT code, with starts and steps from PET-MAD (96 atoms): 573 s on 8 vCPUs (AMD EPYC).", "r²SCAN+rVV10 single points in our DFT code, with a search for lower electronic states and Bader charges (96 atoms): 768 s on 8 vCPUs (Intel Xeon).", "the phases, bands and saddle relaxed again in r²SCAN, in our DFT code, with steps from PET-MAD (96 atoms): 337 s on 8 vCPUs (Intel Xeon).", "r²SCAN single points in our DFT code, with a search for lower electronic states (96 atoms): 199 s on 8 vCPUs (Intel Xeon).", "the phases, bands and saddle relaxed again in PBEsol, in our DFT code, with steps from PET-MAD (96 atoms): 388 s on 8 vCPUs (Intel Xeon).", "PBEsol single points in our DFT code, with a search for lower electronic states (96 atoms): 95 s on 8 vCPUs (Intel Xeon).", "the phases, bands and saddle relaxed again in LDA, in our DFT code, with steps from PET-MAD (96 atoms): 216 s on 8 vCPUs (AMD EPYC).", "LDA single points in our DFT code, with a search for lower electronic states (96 atoms): 81 s on 8 vCPUs (Intel Xeon).", "HSE06 single points in our DFT code, with a search for lower electronic states (96 atoms): 1,032 s on 16 vCPUs (Intel Xeon)."]}